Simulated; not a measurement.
{"formula": "LiNi2O4", "space_group": "Imma", "property": "magnetic ground state among collinear orders", "method": {"name": "r²SCAN+U (U = 2.4 eV on Ni)", "program": "dft", "known_error": "On oxides and halides with a U in our tests, it told rightly whether a magnet has a net moment or is an antiferromagnet in 158 of 184, missed measured ordered moments by 0.3 μB on average, and gave an order to 10 of 11 that really have none. Its competing phases and elements may have used any of our builds. Put on one zero, their energies agreed within 0.13 meV per atom in nine of ten, but about one magnetic run in fifty ended in another state."}, "notes": ["The moments are spins alone, and a site's is that within a sphere whose radius is about 0.4 of its atom's shortest bond.", "A label such as Ni2 counts that element's sites, in the structure's order.", "In our tests on oxides, the gap in r²SCAN with a U missed measured ones by 0.5 eV on average, and was about as often too wide as too narrow."], "caution": "Some of these results are doubtful; see the notes after them.", "values": {"magnetic_order": "ferromagnetic", "kind_of_order_is_decided_in_this_method": true, "net_moment_μB_per_formula_unit": 1.0, "magnetisation_T": 0.18, "site_moments_μB": {"Ni2": 0.95, "O1": -0.07, "O2": 0.08}, "list_of_orders": [{"order": "parallel spins", "energy_meV_per_magnetic_atom": 0}, {"order": "spins opposed in all of the Ni2–Ni2 pairs at 2.78 Å, all at 5.01 Å and none at 5.57 Å", "energy_meV_per_magnetic_atom": 3.5}, {"order": "spins opposed in none of the Ni2–Ni2 pairs at 2.78 Å, half at 5.01 Å and half at 5.57 Å", "energy_meV_per_magnetic_atom": 3.9}, {"order": "spins opposed in half of the Ni2–Ni2 pairs at 2.78 Å, none at 5.01 Å and half at 5.57 Å", "energy_meV_per_magnetic_atom": 5.1}]}, "structure": {"cell": {"a": 5.569, "b": 5.575, "c": 8.325}, "sites": [["Li", "4e", 0, 0.25, 0.6379], ["Ni", "4a", 0, 0, 0], ["Ni", "4c", 0.25, 0.25, 0.25], ["O", "8h", 0, 0.0256, 0.2238], ["O", "8i", 0.2223, 0.25, 0.0009]], "relaxed_in": "r²SCAN+U (U = 2.4 eV on Ni)", "starting_structure": "a calculated one from the Materials Project"}, "ground_state": {"method": "r²SCAN+U", "program": "dft", "energy_above_hull_meV_per_atom": 0}, "notes_on_the_results": {"notes": ["By their coarse meshes of k-points, the list's energies can be several meV off.", "This is the lowest state found from ten collinear starts. The list's distances and energies, per magnetic atom, are from rougher runs with fewer k-points, on the structure relaxed from parallel spins. With the full k-points, and relaxed only where that promised a gain, the best other state lies 3.5 meV per magnetic atom higher. The list leaves out further states, from +5.3 up. The atoms that count as magnetic here are half of the Ni.", "The electrons with a U may settle in several states, and this is the lowest that a search found in this cell."]}}